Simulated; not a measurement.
{"formula": "SnBi3", "space_group": "R-3m", "property": "surface energy and work function", "of": {"face": "(1 0 -1 1)", "termination": "2 Bi, with SnBi at 0.17 Å beneath it as cut"}, "method": {"name": "r²SCAN+rVV10 on a slab", "program": "dft", "known_error": "In our r²SCAN tests, work functions were 0.2 eV too low on average and up to 0.7 (37 faces of 16 crystals), and five elements' mean surface energies within 21% of measurement; compounds' are untested."}, "notes": ["The surface stress is rough: in our test on one face of a metal, it went from 0.8 to 1.9 N/m with the mesh and the thickness.", "The cut breaks 4.8 Bi–Bi (3.03 Å) and 4.8 Sn–Bi (3.41 Å) bonds per nm², for the two new faces together.", "The slab is bare and stoichiometric. A learned potential (PET-OMat) chose its cut and starting positions, from which r²SCAN+rVV10 relaxed it, with its middle held. A reconstruction may have been missed, and no other thickness was tried.", "The values leave out spin–orbit coupling."], "caution": "Some of these results are doubtful; see the notes after them.", "values": {"surface_energy_J_per_m2": 0.48, "work_function_eV": 4.22, "tensile_surface_stress_averaged_over_directions_N_per_m": 0.5, "outer_atoms_move_out_from_slab_middle_A": {"Bi": -0.05}}, "structure": {"cell": {"a": 8.876, "c": 11.759}, "sites": [["Sn", "6c", 0, 0, 0.2369], ["Bi", "18h", 0.1655, 0.8345, 0.5701]], "relaxed_in": "r²SCAN+rVV10", "starting_structure": "a guess, made by putting other elements into another crystal's structure, and relaxing or resizing it with learned potentials", "slab": {"atoms": 24, "thickness_A": 19.3, "surface_cell": {"a": 6.45, "b": 6.45, "gamma": 93.1}}}, "ground_state": {"method": "r²SCAN+rVV10", "program": "dft", "energy_above_hull_meV_per_atom": 62, "magnetic_order": "none"}, "notes_on_the_results": {"notes": ["Another cut of this face, which the learned potential puts about as low or lower, wasn't calculated to the end or failed a check.", "The remaining notes are on the crystal's structure and ground state.", "Spin–orbit coupling takes the ground state's density of states at the Fermi level from 0.37 to 0.47 per eV per atom."]}, "run_times": {"this_property": ["The learned potential PET-OMat, first guess at the structure, which DFT may not use (8 atoms): 7 s on 4 vCPUs (AMD EPYC).", "The learned potential PET-OMat, screening and relaxations of candidate slabs, 3 runs (at most 112 atoms): from 52 s (1 face) to 5.6 min (12 faces) on 16 vCPUs (AMD EPYC), summing to 7.8 min.", "r²SCAN+rVV10 relaxation in a fixed cell, 5 runs (24 atoms, cell with vacuum): from 42 s (24 k-points, 9 steps) to 1.7 min (36 k-points, 11 steps) on 16 vCPUs, summing to 5.7 min.", "r²SCAN+rVV10 single point, 8 runs: from 14 s (8 atoms, 882 k-points) to 2.0 min (24 atoms, 54 k-points, cell with vacuum) on 16 vCPUs, summing to 7.3 min.", "Together these used 5.6 vCPU-hours.", "These runs were for 5 cuts of its faces together."]}}